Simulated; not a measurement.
{"title": "Selective deposition: a molecule's loss from a full layer of SiMe₃(NEt₂) [(diethylamino)trimethylsilane] on bare W(110), by heat", "notation": "A star marks what is bound to the surface. Where an atom or a bond is called the face's, it may be the layer's.", "scope": "Only a few sorts of loss were searched, and “the by-product” is whatever leaves the layer. The molecule's going back as it came isn't among them. What a scission leaves on the metal wasn't followed further.", "series": [{"series": "Selective deposition: a molecule's loss from a layer of SiMe₃(NEt₂) [(diethylamino)trimethylsilane] on each surface, by heat", "what_changes": "the surface"}, {"series": "Selective deposition: a molecule's loss from a layer of each inhibitor on bare W(110), by heat", "what_changes": "the inhibitor"}], "method": {"slab": "The slab was cut from the bulk crystal, with 4 atomic layers. The lowest 2 are held at the bulk's places. Its pattern was then repeated in a wider cell. It carries a layer of SiC₇H₁₈N from SiMe₃(NEt₂), held by C–W and N–W bonds (SiMe₃(NEt₂) → SiC₇H₁₈N* + ½ H₂), with 3 in the cell, or 2.0 per nm². Learned potentials proposed that packing, and it's full by our own criterion. For each sort of loss up to three molecules were tried, from the half that the potential finds better held (or the nearest pairs, for a disulfide), and the easiest is given. A weaker one may go sooner, and the last ones later. For this record DFT relaxed all but the 42 held atoms of the slab's 165 (W₈₄Si₃C₂₁H₅₄N₃), in a periodic cell of 12.94 by 12.94 Å at 118° (1.48 nm²) that is 27.5 Å high.", "dft": "Plane-wave PAW DFT, with a cutoff of 510 eV (around which the plane waves fade out), a 2×2 mesh of k-points shifted from Γ by 0.5 and 0.5 of a step, Gaussian smearing of 0.2 eV and a dipole correction. Structures were converged on r²SCAN+rVV10's own forces, to 0.03 eV/Å unless a doubt says otherwise, by our optimiser, in which a learned potential only chooses the next point. Each energy is then a single point with a search for lower electronic states, magnetic ones included. The values in optB88-vdW, rev-vdW-DF2 and RPBE are such single points on r²SCAN+rVV10's structures, and not those methods' own minima or saddles. RPBE has no dispersion term, so can put a state that dispersion binds, as it does a large adsorbed molecule, far too high.", "search_for_reactions": "The sorts of reaction were chosen by rule, from the molecule's groups and the face's sites. Each was searched with the potential PET-MAD (PET-MAD-S 1.6, learned from r²SCAN without spin), with D3(BJ) added, from many conformers at a few sites of each kind, by climbing from half-made bonds and by driving them. DFT followed the likeliest paths of the likeliest sorts, going by their tops and by how firmly their products are held. A product is its own path's, and a lower one may lie at another site. A saddle has a negative curvature in DFT, and was followed down on both sides. No barrier was searched for between the layer and a path's own start. A lower path, or another reaction altogether, may exist.", "warnings": "The optimiser's points go through the program's interface for dynamics, which can warn of a trajectory's energy whenever the search jumps to an unrelated structure. A real change of electronic state at a given structure shows against its single point, and is then listed as a doubt.", "states": "All of these are r²SCAN+rVV10's, unless a key names another method. An atom's number is its place in the cell, and a bonded neighbour is any atom within about 1.3 times the sum of the covalent radii, which at a saddle can be a mere contact. Energies count from the surface before the step, with any arriving gas far away. An imaginary wavenumber is from DFT's curvature along a direction that the optimiser's model gave, so its size is a lower limit. The dipole is the whole cell's, and is positive where its positive end is on top. Lists of vibrations hold the other atoms still, and so can give a smaller imaginary one. Positions are those of the molecule and the atoms that hold it, with the vacuum along +z."}, "known_errors": ["This method's transition states missed our check against measurements: r²SCAN+rVV10 put 18 of 19, mostly of small molecules on silicon and metals, lower against the gas than experiments do, and was off by 0.38 eV on average (76% of their mean size, or 3.7 decades in a rate at 250 °C), and rev-vdW-DF2 by 0.30 eV (59%). A second check judged r²SCAN+rVV10's mean errors by pass marks that we fixed beforehand. Its measurements are mostly of small molecules, and its desorptions mostly of weakly bound ones, near 200 K. The 55 free-energy barriers to desorption from metals were 22% off, mostly too high, which passes, but is no better than guessing one value for all (rev-vdW-DF2 was 30% off, mostly too low, and misses). Without Au and Ag r²SCAN+rVV10's error is 32%, which would miss. The 31 on bare oxides and graphite were 18% off, which passes (rev-vdW-DF2 was 29% off, and misses). The 20 prefactors of desorption were 1.5 decades off, mostly too high, which only just passes, but is no better than guessing one value for all. The 16 free-energy barriers to a first reaction on metals were 26% off, mostly too low, which misses (rev-vdW-DF2 was 26% off, mostly too low, and misses). The 14 free-energy barriers to a layer's decomposition on metals were 51% off, mostly too high, which misses, and is no better than guessing one value for all (rev-vdW-DF2 was 50% off, and misses). The worst was four times too high, in a perfect layer that left its fragments no free site, and 3 more layers gave no value. The 10 chances that a precursor reacts at a collision were 4.2 decades off, too high in 8, which misses, and is no better than guessing one value for all (rev-vdW-DF2 was 4.0 decades off, too high in 8, and misses). About half of those references are our estimates from the dose that saturates a face, whereas the calculation is for its best site. The 12 chances that H₂ or CH₄ reacts at a collision with a metal were 1.6 decades off, too high in 12, which passes (rev-vdW-DF2 was 1.0 decades off, too high in 10, and passes). The 43 full layers' densities were 27% off, which misses. On metals the outcome was right for 42 of 43 molecules that react on heating, and 18 of 27 that leave whole, which misses. Another 5 of its slowest cases hadn't ended. No rate was checked for a precursor of Mo, Ru or Hf, on a native oxide, or for any precursor on a layer.", "Outside the rates, energies are electronic ones, extrapolated to no smearing, with no zero-point, thermal or entropy terms and no spin–orbit coupling. They hold for this slab and coverage, and the slab's size wasn't varied for this case.", "The layer is one small, perfect patch, and its neighbours' rearranging adds noise to every energy. A molecule beside a gap, a step or an earlier loss may go much sooner. One that has made further bonds to the face or to its neighbours, which this layer leaves out, may go much later.", "These are calculated steps on ideal slabs, and no forecast of whether or where a film grows, even where the methods agree. A rule that we built on such steps called 22 of 50 published cases of selective deposition rightly (44%), where always saying “no selectivity” gets 25."], "doubts": ["Only the scission of one of each molecule's Si–C bonds was searched. Its other bonds may part far sooner.", "Some of these results are doubtful; see the notes after them."], "reactions": [{"sort": "Si–C scission", "equation": "C₇H₁₈NSi* → CH₂* + C₆H₁₆NSi*", "reacting_bonds": {"where_the_path's_search_began": "with the Si brought to a W atom bonded to one N and ten W, for the second molecule that was tried", "bonds_to_break": ["Si85–C86"], "pairs_that_the_search_drew_together": ["Si85–W67"], "bonds_free_to_break_or_stay": ["N99–W67"]}, "outcome": "One saddle was found on the path.", "values": [{"quantity": "energy of the highest saddle, from the surface before it", "eV": {"r²SCAN+rVV10": 0.14, "optB88-vdW": 0.08, "rev-vdW-DF2": 0.06, "RPBE": -0.24}, "agreement": "The slab's 3 methods with dispersion agree on the sign, and span 0.08 eV, or 57% of r²SCAN+rVV10's value. RPBE, without dispersion, has the opposite sign to r²SCAN+rVV10."}, {"quantity": "reaction energy with all the products on the surface, from the surface before it", "eV": {"r²SCAN+rVV10": -0.51, "optB88-vdW": -0.42, "rev-vdW-DF2": -0.5, "RPBE": -0.7}, "agreement": "The slab's 3 methods with dispersion agree on the sign, and span 0.09 eV, or 18% of r²SCAN+rVV10's value. RPBE, without dispersion, has the same sign as r²SCAN+rVV10."}], "states": [{"state": "the path's start", "is": "a minimum", "energy_eV": 0.07, "lengths_Å": {"Si85–C86": 1.9, "Si85–W67": 3.39, "N99–W67": 2.53}}, {"state": "the saddle", "is": "a saddle", "energy_eV": 0.14, "lengths_Å": {"Si85–C86": 2.04, "Si85–W67": 3.14, "N99–W67": 2.42}, "imaginary_wavenumber_per_cm": 61, "bonded_neighbours_Å": {"W67": "N99 2.42, 10 W at 2.68 to 3.25", "Si85": "N99 1.83, C89 1.90, C93 1.91, C86 2.04, W68 2.77", "C86": "H88 1.11, H87 1.14, Si85 2.04, W73 2.27, W68 2.27, W72 2.39", "N99": "C100 1.49, C98 1.49, Si85 1.83, W67 2.42"}, "bader_charges_e": {"W67": 0.24, "Si85": 2.63, "C86": -1.18, "N99": -1.44}, "work_function_eV": 3.08, "dipole_e_Å": 1.61}, {"state": "the path's end", "is": "a minimum", "energy_eV": -0.51, "lengths_Å": {"Si85–C86": 2.83, "Si85–W67": 2.91, "N99–W67": 2.39}, "bonded_neighbours_Å": {"W67": "N99 2.39, 10 W at 2.66 to 3.25", "Si85": "N99 1.87, C93 1.91, C89 1.92, W68 2.57, W84 2.77", "C86": "H87 1.09, H88 1.19, W73 2.16, W72 2.22, W68 2.24", "N99": "C100 1.48, C98 1.50, Si85 1.87, W67 2.39"}, "bader_charges_e": {"W67": 0.27, "Si85": 1.9, "C86": -0.88, "N99": -1.43}, "work_function_eV": 3.03, "dipole_e_Å": 1.65, "other_bonds_since_the_reactants": "W84–Si85, W84–C89 and W84–H92 formed, and W72–H87 parted"}], "vibrations_at_its_top": {"method": "r²SCAN+rVV10, harmonic, with imaginary wavenumbers written as negative", "moving_atoms": "C3H8Si", "zero_point_energy_less_the_reactants_eV": -0.02, "wavenumbers_per_cm": [3101, 3083, 3074, 3025, 3000, 2871, 2829, 2534, 1457, 1450, 1435, 1394, 1313, 1256, 1246, 895, 830, 796, 779, 747, 720, 653, 631, 597, 519, 432, 365, 331, 323, 287, 278, 212, 201, 194, 135, -27]}, "positions_Å": {"the saddle": "W67 -0.79 10.87 12.80; W68 -0.94 13.62 12.67; W72 1.74 12.01 12.61; W73 1.56 14.78 12.65; Si85 -0.94 12.77 15.31; C86 0.68 13.41 14.24; H87 1.30 12.52 14.59; H88 1.12 14.24 14.83; C89 -2.73 13.24 15.71; C93 -0.16 13.37 16.94; C98 0.43 10.30 15.79; N99 -0.80 10.94 15.22; C100 -2.01 10.21 15.68", "the path's end": "W67 -0.78 10.87 12.81; W68 -0.96 13.65 12.73; W72 1.78 12.01 12.63; W73 1.59 14.81 12.64; W84 -3.48 12.56 12.76; Si85 -1.77 12.60 14.93; C86 0.81 13.39 14.08; H87 0.83 12.93 15.05; H88 1.30 14.41 14.46; C89 -3.63 12.37 15.35; C93 -1.40 13.80 16.36; C98 0.36 10.73 15.86; N99 -0.96 10.93 15.18; C100 -1.88 9.87 15.69"}}], "rates": {"about": "Rates are by transition-state theory, from each named method's energies on r²SCAN+rVV10's structures, with a value for each temperature. The spread is the range of the methods' logarithms. rev-vdW-DF2 and optB88-vdW are close kin, so their agreement shows little. Gases are ideal, with their translation, rigid rotation, symmetry number and spin. Calculated vibrations are r²SCAN+rVV10's harmonic ones, of the whole molecule and of the surface's light atoms that it engages. A small imaginary one counts as real, and any under 50 cm⁻¹ is raised to that. Estimated vibrations come from a rule of ours, which turns a gas's rigid motions into soft vibrations and is fitted to calculated ones, so their prefactors are only typical ones. On 919 calculated states, most of them outside that fit, it misses the free energy's thermal part by 12% on average (about 13-fold in a rate at 280 °C), and by far more with bulky ligands, so it's shifted to match a like calculated state where there is one. “At once” marks a constant over kT/h, about 10¹³ s⁻¹, where this theory fails and no spread is given. A reaction's rate is how fast an unreacted site is converted for good, if that were its only reaction. A product can fall back until its by-product leaves, or until a further step uses it up, which is assumed to take a second. Only the time that a site spends unreacted is counted, so a rate can exceed that step's. Tunnelling, other conformers and a weakly bound molecule's free gliding are left out, so the spread isn't the whole error. These are single steps on an ideal face, and not rates of growth.", "celsius": [150, 250, 350, 450], "reactions": [{"equation": "C₇H₁₈NSi* → CH₂* + C₆H₁₆NSi*", "note": "By r²SCAN+rVV10 at 150 °C its product mostly falls back, so its rate rests on the assumed further step, and would be higher if that is quicker, as when its parts move apart on the metal or one of them desorbs.", "vibrations": "calculated and estimated", "over_its_transition_state": {"log10_prefactor_per_second_at_250_C": 12.6, "arrhenius_activation_energy_eV_at_250_C": {"r²SCAN+rVV10": 0.14, "rev-vdW-DF2": 0.06, "optB88-vdW": 0.08}, "log10_rate_constant_per_second": {"r²SCAN+rVV10": [11.0, 11.3, 11.5, 11.7], "rev-vdW-DF2": [11.9, 12.1, 12.2, 12.2], "optB88-vdW": [11.7, 11.9, 12.0, 12.1], "spread": [0.9, 0.8, 0.7, 0.5]}}, "log10_reverse_rate_constant_per_second": {"r²SCAN+rVV10": [5.1, 6.7, 7.8, 8.6], "rev-vdW-DF2": [6.2, 7.6, 8.5, 9.2], "optB88-vdW": [7.0, 8.2, 9.1, 9.7], "spread": [1.9, 1.5, 1.3, 1.1]}, "log10_rate_of_first_reaching_its_product_per_site_per_second": {"r²SCAN+rVV10": [11.0, 11.3, 11.5, 11.7], "rev-vdW-DF2": [11.9, 12.0, 12.1, 12.2], "optB88-vdW": [11.7, 11.9, 12.0, 12.1], "spread": [0.9, 0.7, 0.6, 0.5]}, "log10_rate_per_site_per_second": {"r²SCAN+rVV10": [5.9, 4.6, 3.7, 3.1], "rev-vdW-DF2": [5.7, 4.5, 3.6, 3.0], "optB88-vdW": [4.7, 3.7, 2.9, 2.4], "spread": [1.2, 0.9, 0.8, 0.7]}}]}, "notes_on_the_results": {"doubts": ["In C₇H₁₈NSi* → CH₂* + C₆H₁₆NSi* nothing was followed to the gas. Its products lie where the path ended, which may be far above their lowest places. So the molecule may decompose nearly as fast as it crosses that top."]}, "run_times": ["r²SCAN+rVV10 relaxation, with the learned potential PET-MAD choosing the steps, 2 runs (165 atoms): 311 to 867 s each on 16 vCPUs (Intel Xeon).", "r²SCAN+rVV10 single point, with a search for lower electronic states, 5 runs (165 atoms): 1,836 to 3,701 s each on 16 vCPUs (Intel Xeon).", "search for the step's paths with the learned potential PET-MAD and D3(BJ) (165 atoms): 1,722 s on 32 vCPUs (Intel Xeon).", "r²SCAN+rVV10 search for saddles and their ends in the DFT code, with the learned potential PET-MAD choosing the steps (165 atoms): 4,067 s on 16 vCPUs (AMD EPYC).", "rev-vdW-DF2 single point, with a search for lower electronic states (165 atoms): 1,652 s on 16 vCPUs (Intel Xeon).", "optB88-vdW single point, with a search for lower electronic states (165 atoms): 769 s on 16 vCPUs (Intel Xeon).", "RPBE single point, with a search for lower electronic states (165 atoms): 441 s on 16 vCPUs (AMD EPYC).", "rev-vdW-DF2 single points on 2 structures in the DFT code, with a search for lower electronic states (165 atoms): 951 s on 16 vCPUs (AMD EPYC).", "optB88-vdW single points on 2 structures in the DFT code, with a search for lower electronic states (165 atoms): 1,715 s on 16 vCPUs (Intel Xeon).", "RPBE single points on 2 structures in the DFT code, with a search for lower electronic states (165 atoms): 2,693 s on 16 vCPUs (Intel Xeon).", "r²SCAN+rVV10 force constants by finite differences in the DFT code, 4 runs (165 atoms): 904 to 6,779 s each on 16 vCPUs (AMD EPYC, Intel Xeon)."]}